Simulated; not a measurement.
{"formula": "Ba3Sb2O6", "space_group": "P-1", "property": "lattice thermal conductivity", "of": {"temperature_K": 600}, "method": {"name": "the phonons' Boltzmann equation with three-phonon, four-phonon and isotope scattering, and wave-like tunnelling between branches, on forces from r²SCAN", "program": "The DFT code, phono3py 4.13 and FourPhonon 1.3, with our own scripts for the force constants", "known_error": "In our tests near 300 K, some in PBEsol, crystals that were too anharmonic for this method or had imaginary modes came out at 0.3 to 4 times the measured value."}, "notes": ["An element's sites are numbered in the order in which the structure lists them.", "Wavevectors q are in the reciprocal axes of the conventional cell.", "The values leave out spin–orbit coupling.", "The remaining notes are on the crystal's structure and ground state.", "The gap in r²SCAN is typically 20 to 30% too narrow, by our tests."], "caution": "Some of these results are doubtful; see the notes after them.", "structure": {"cell": {"a": 6.166, "b": 9.799, "c": 12.159, "alpha": 105.02, "beta": 90.39, "gamma": 107.98}, "sites": [["Ba", "1a", 0, 0, 0], ["Ba", "2i", 0.1498, 0.2753, 0.7886], ["Ba", "2i", 0.2201, 0.3971, 0.2041], ["Ba", "2i", 0.3893, 0.7895, 0.4392], ["Ba", "2i", 0.4866, 0.966, 0.7996], ["Sb", "2i", 0.0453, 0.0986, 0.3777], ["Sb", "2i", 0.2387, 0.4956, 0.583], ["Sb", "2i", 0.3167, 0.6644, 0.9936], ["O", "2i", 0.0102, 0.5654, 0.3223], ["O", "2i", 0.0276, 0.1108, 0.22], ["O", "2i", 0.0664, 0.7487, 0.012], ["O", "2i", 0.2056, 0.9514, 0.3455], ["O", "2i", 0.2663, 0.0384, 0.6386], ["O", "2i", 0.3776, 0.7082, 0.6556], ["O", "2i", 0.3907, 0.68, 0.1516], ["O", "2i", 0.4353, 0.4184, 0.6584], ["O", "2i", 0.4365, 0.1616, 0.0205]], "relaxed_in": "r²SCAN", "starting_structure": "a measured one from the Crystallography Open Database"}, "values": {"conductivity_W_per_m_K": null}, "ground_state": {"method": "r²SCAN", "program": "dft", "energy_above_hull_meV_per_atom": 0, "magnetic_order": "none"}, "notes_on_the_results": {"notes": ["The conductivity isn't settled, since at 600 K the calculated widths of its phonons are on average 27.5% of their frequencies, counting none as over 100%, and we trust this perturbation theory only up to 8%. Without four-phonon scattering, whose calculated rates are unsure once they are so high, the mean width would be 14.0%. The fitted force constants give no imaginary phonon.", "The solution itself came to 0.54 W/(m K), as a mean over directions. That and the figures below may be far off, and count as no values. In our tests, crystals that were too anharmonic mostly came out at 0.4 to 0.9 times their measured conductivities, but CuI at 4 times. The force constants were fitted to the forces in 142 randomly displaced supercells, with Born charges found by perturbation theory with r²SCAN.", "By direction, the solution came to 0.57 W/(m K) along a, 0.57 along b and 0.50 along c, and its principal values are 0.45, 0.57 and 0.59. The lowest lies 20° from the normal to a and b.", "The heat capacity is 1.94 MJ/(m³ K). In displacements as large as classical thermal motion's, the cubic forces are 28% of the harmonic ones. The strongest bonds set that figure, which says little of a loosely held atom. Over all the modes, most of which carry little heat, the phonons' widths are on average 27.5% of their frequencies, and would be 14.0% without four-phonon scattering. Four-phonon collisions make 44% of the scattering of those that carry the heat.", "Half of the heat is carried by phonons below 31 cm⁻¹, and nine tenths below 386, in a spectrum that reaches 702 and whose widest gap runs from 397 to 566. Half is carried by free paths of over 0.83 nm, in modes that hold 0.63% of the heat capacity. Half is carried by phonons that are faster than 1.6 km/s, and half by those that live longer than 0.68 ps. These medians follow whichever modes still carry the heat, so more scattering can raise them.", "By frequency, in steps of 100 cm⁻¹ from zero, the shares of the heat are 71, 8, 3, 8, 0, 1 and 8%. By branch, counted from the lowest at each wavevector, the first 6 carry 18, 24, 12, 2, 1 and 1%, and the other 93 together 41%.", "These are the 8 modes with the largest shares of the heat on this mesh of 175 wavevectors, each with its number of equivalent wavevectors, its frequency, speed and lifetime, and their joint share: branch 2 at q = (0, 0, 1/5), ×2, 13 cm⁻¹, 2.3 km/s, 8.2 ps, 5.4%; branch 3 at q = (0, 0, 1/5), ×2, 18 cm⁻¹, 3.3 km/s, 3.5 ps, 4.6%; branch 2 at q = (0, 1/5, 0), ×2, 15 cm⁻¹, 2.4 km/s, 4.8 ps, 4.2%; branch 2 at q = (1/7, 0, 0), ×2, 18 cm⁻¹, 2.0 km/s, 4.4 ps, 3.3%; branch 1 at q = (1/7, 0, 0), ×2, 16 cm⁻¹, 2.0 km/s, 3.7 ps, 2.6%; branch 2 at q = (0, 1/5, −1/5), ×2, 18 cm⁻¹, 2.0 km/s, 3.3 ps, 2.1%; branch 1 at q = (0, 1/5, −1/5), ×2, 14 cm⁻¹, 2.1 km/s, 3.0 ps, 2.0%; branch 2 at q = (1/7, −1/5, 0), ×2, 19 cm⁻¹, 2.0 km/s, 2.8 ps, 1.9%. The modes nearest Γ also stand for the longer waves that the mesh misses, so their shares, and those of the lowest frequencies, depend on the mesh. The four-phonon rates are sampled at random, so the lifetime and share of a mode that is scattered mostly that way can be far off.", "It would be 16% higher without four-phonon scattering, the same with one isotope of each element, and the same by relaxation times, which treat every collision as resisting the flow. Tunnelling between modes gives 85% of it, or 0.46 W/(m K), which is left out of the shares of the heat above. Our own correction for the longest sound waves, which phono3py's mesh samples poorly, gives 2% of the conductivity. In grains of 100 nm, whose walls scatter every phonon, it is 0.54 W/(m K), or 100% as much. That includes 0.46 W/(m K) of tunnelling, which was calculated again with the walls' scattering added to the modes' widths. Of the heat in those grains, tunnelling aside, half is carried below 32 cm⁻¹ and nine tenths below 392, and the lowest three branches carry 53%. With tunnelling, the conductivity within such a grain is 0.57 W/(m K) along a, 0.57 along b and 0.49 along c. Tunnelling isn't calculated again for the mean values without four-phonon scattering and with one isotope of each element, but is held at 0.46 W/(m K).", "By the fitted force constants, the lowest optical mode at Γ is 38 cm⁻¹, with 56% of its kinetic energy on Ba (43% on Ba3) and 34% on O (18% on O6); and the lowest mode of the waves that double the cell, at q = (0, 1/2, 0), is 21 cm⁻¹, with 53% of its kinetic energy on Ba (14% on Ba4 and 14% on Ba3), 30% on O (18% on O9) and 17% on Sb. Under 40 cm⁻¹ the fit can be off by tens of cm⁻¹, and can hide a weak instability. A mode can be low because its atoms are heavy, so these shares needn't show which atom is held most loosely.", "At 600 K its phonons are strongly damped. Heat then also shifts their frequencies, which is left out, and can change the value by a third or more.", "A separate calculation of its harmonic spectrum, by frozen waves, found no imaginary mode at its own wavevectors."]}, "run_times": {"this_property": ["Drawing of randomly displaced supercells: 5 s on 4 vCPUs (AMD EPYC).", "r²SCAN single point, 144 runs: from 7 s (99 atoms, 2 k-points) to 44 s (165 atoms, 2 k-points) on 16 vCPUs, summing to 38 min.", "r²SCAN single point, 2 runs (99 atoms, 1 k-point): 26 s each on 4 vCPUs (AMD EPYC).", "r²SCAN DFPT permittivity and Born charges with their ground state (33 atoms, 18 k-points, further k-points of its own for the field's response): 66 s on 16 vCPUs (AMD EPYC).", "phono3py and FourPhonon, phonon Boltzmann transport with three-phonon scattering and randomly sampled four-phonon processes, after a fit of force constants to given forces (33 atoms, 175 three-phonon q-points): 32 min on 32 vCPUs (AMD EPYC).", "Together these used 28 vCPU-hours."]}}